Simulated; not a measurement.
{"formula": "PtS", "space_group": "P4_2/m", "property": "point defect", "of": {"defect": "V on Pt's site", "site": ["Pt", "2c", 0, 0.5, 0]}, "method": {"name": "r²SCAN supercell at one k-point, searched from several starting structures in PBEsol, corrected for its size, and set against HSE06's band edges", "program": "VASP 6.6.1, with our DFT code for the band edges and the permittivity, and pydefect 0.10.1 for the correction", "known_error": "Twenty-nine levels of Ti to Cu, nearly all in tetrahedral semiconductors, were 0.2 eV from measured ones on average, but both in gaps of over 3.5 eV were 0.8 too high; formation energies were 0.5 eV off for Schottky and Frenkel pairs, nearly all in halides, and a like calculation of neutral oxygen vacancies was 0.8 eV off."}, "notes": ["Charges from +3 to +1 were calculated, in a supercell of 64 atoms whose images lie 11.3 Å apart. There, at one mean-value k-point, away from Γ, VASP relaxed 15 defect structures with PBEsol, and then, with r²SCAN, the best at each charge that the defect held. A relaxation stops, often at its first step in the second functional, once it is predicted to gain under 4 meV more in the first or 8 meV in the second, and that gain is counted. One that runs out of steps may have up to 50 meV left. The size correction (after Kumagai and Oba) uses a static permittivity of 15.3 to 15.9 by axis, from our DFT code's perturbation theory with r²SCAN. That functional gives this crystal a direct gap of only 0.54 eV, so the permittivity is a rough one, from a coarse k-mesh that avoids the points of high symmetry. Of three sites it is on the one that is lowest at a charge of +3, by 0.02 and 0.08 eV in PBEsol. Its other charges were started only there, and on another site its levels may differ.", "Where V has a partly filled d or f shell, its levels are less sure, since r²SCAN misplaces such a shell.", "Only the nearest neighbours are listed, so longer bonds may be left out.", "The remaining notes are on the crystal's structure and ground state.", "A real form can lie above another if it is made at high pressure or temperature. DFT can also misrank two forms, as r²SCAN puts rutile above anatase, and hcp Co above bcc."], "caution": "Some of these results are doubtful; see the notes after them.", "structure": {"cell": {"a": 6.45, "c": 6.616}, "sites": [["Pt", "2c", 0, 0.5, 0], ["Pt", "2e", 0, 0, 0.25], ["Pt", "4j", 0.4709, 0.2556, 0], ["S", "8k", 0.1937, 0.3072, 0.2269]], "relaxed_in": "r²SCAN", "starting_structure": "a calculated one from the Materials Project"}, "values": {"host_band_gap_eV": 1.25, "stable_charges": [1, 0], "further_charges_may_be_stable": true, "transition_levels": [{"charges": "+1/0", "above_valence_band_eV": null, "below_conduction_band_eV": null}], "formation_energy_with_fermi_level_at_valence_band_top_eV": {"+3": 0.84, "+1": 0.33, "0": null}, "formation_energy_with_fermi_level_in_mid_gap_eV": 0.95, "growth_for_these_energies": {"favours_the_defect": "most", "chemical_potentials_from_elements_at_0_K_eV": {"V": -1.82, "Pt": -0.1}, "in_equilibrium_with": ["solid VPt₅ from Alexandria", "solid V₃S₄ from the Materials Project"]}, "unpaired_electrons": {"+1": 2}}, "ground_state": {"method": "r²SCAN", "program": "our DFT code", "energy_above_hull_meV_per_atom": 36, "magnetic_order": "none"}, "notes_on_the_results": {"notes": ["Aligned by the mean electrostatic potential, HSE06's valence-band top lies 0.56 eV below r²SCAN's, and its conduction-band bottom 0.30 eV above r²SCAN's, whose gap is 0.39 eV with the supercell's settings. These values leave out spin–orbit coupling, which narrows the ground state's gap by 0.07 eV. Unless it is said below, a deep level stays put while those edges move, so its depth changes by that edge's shift.", "The level (+1/0) isn't given: a further electron may well be held like the one before it, but this method can't show how deeply. It isn't known whether the defect can turn negative.", "At a charge of +1, with two unpaired electrons and 87% of the atoms' spin on one V, it has 6 S at 2.41 to 2.66 Å, where Pt had 4 S at 2.32 Å, and lies 0.9 Å off the site.", "These numbers aren't settled, and are only for information. With the Fermi level at the valence-band top, the formation energy came out at 1.54 eV or less at a charge of 0. A bound isn't a run's energy, but that of the next charge with a weakly bound carrier added.", "The remaining notes are on the crystal's structure and ground state.", "The crystal lies 36 meV per atom above another structure of this formula, a measured one (COD 1011334) in space group P4_2/mmc.", "In r²SCAN, a gap as narrow as this crystal's is often half the real one, or less."]}, "run_times": {"this_property": ["Our DFT code, r²SCAN single point (16 atoms, 36 k-points): 6 s on 4 vCPUs (AMD EPYC).", "Our DFT code, HSE06 single point with band energies (16 atoms, 54 k-points, bands at 5 k-points): 1.7 min on 16 vCPUs (AMD EPYC).", "Our DFT code, r²SCAN single point with band energies (16 atoms, 5×5×5 k-mesh, bands at 4 k-points): 14 s on 4 vCPUs (AMD EPYC).", "Our DFT code, r²SCAN DFPT permittivity and Born charges with their ground state (16 atoms, 32 k-points): 2.5 min on 16 vCPUs (AMD EPYC).", "Our DFT code, r²SCAN DFPT Γ-point phonons with their ground state (16 atoms, 32 k-points): 10 min on 16 vCPUs (AMD EPYC).", "pydefect, finite-size charge corrections, 18 runs: 1 to 3 s each on 4 vCPUs, summing to 42 s.", "Its runs, timed or not, include those on the perfect crystal, and any on an element, but not those behind its hull of competing phases."]}}